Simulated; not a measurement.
{"formula": "KAuF6", "space_group": "R-3m", "property": "relaxed structure and formation energy", "method": {"name": "r²SCAN", "program": "our DFT code", "known_error": "On oxides and halides in our tests, it missed measured formation enthalpies by 0.07 eV per atom and volumes by 1% on average. Its competing phases and elements may have used one too. Put on one zero, their energies agreed within 0.13 meV per atom in nine of ten, but about one magnetic run in fifty ended in another state."}, "notes": ["A learned potential took the relaxation's first steps, and DFT finished it. No distortion of lower symmetry was looked for, except any that an order of spins or orbitals brings, so the crystal may be unstable against one.", "The values with spin–orbit coupling rest on a further run, with no atom moved. All the others leave it out. In our tests on six compounds, our DFT code and VASP differed by 0.01 eV per atom on average in the coupling's effect on the formation energy.", "The hull is built from a list of measured and predicted phases of these elements, in the same method. Most of those were relaxed by a learned potential and then loosely by DFT, which in a few left the potential's cell as it was.", "In our tests the cohesive energies of 22 transition metals missed by 0.4 eV per atom on average, and a compound carries its elements' errors in proportion.", "The formation energy is relative to bcc K, fcc Au and F₂ molecules.", "A real form can lie above another if it is made at high pressure or temperature. DFT can also misrank two forms, as r²SCAN puts rutile above anatase, and hcp Co above bcc.", "In our tests on compounds of Rh, Ir, Pd, Pt or Au with oxygen or a halogen, the gap in r²SCAN was typically 30 to 50% narrower than HSE06's, which may itself be too wide."], "values": {"formation_energy_eV_per_atom": -1.691, "energy_above_hull_meV_per_atom": 6, "cohesive_energy_eV_per_atom": 2.88, "band_gap_eV": 2.71, "gap_is_direct": false, "least_direct_gap_eV": 2.77, "density_g_per_cm3": 4.81, "volume_Å3_per_atom": 15.1, "magnetic_order": "none", "formation_energy_with_spin_orbit_eV_per_atom": -1.725, "band_gap_with_spin_orbit_eV": 2.69, "least_direct_gap_with_spin_orbit_eV": 2.7, "dimensions_of_bonding": 3, "is_polar": false, "nearest_neighbours_Å": {"Au–F": 1.91, "K–F": 2.86}, "neighbours": {"K": "12 F (6 at 2.86 and 6 at 2.90 Å)", "Au": "6 F at 1.91 Å [AuF₆ octahedron]", "F": "1 Au at 1.91 Å and 2 K at 2.86 and 2.90 Å"}, "shortest_distances_of_other_pairs_Å": {"K–Au": 3.63}, "lowest_mixture_of_other_formulas": [{"formula": "KAuF5", "space_group": "P-1", "share_of_atoms": 0.875, "formation_energy_eV_per_atom": -1.791, "structure_is_from": "Alexandria"}, {"formula": "F2", "space_group": "C2/c", "share_of_atoms": 0.125, "formation_energy_eV_per_atom": -0.048, "structure_is_from": "the Materials Project"}], "energy_above_that_mixture_meV_per_atom": -118}, "measured": ["Measured at an unlisted temperature: a = 7.496 Å and c = 7.315 Å (Mazej and Goreshnik, Solid State Sciences, 2006; COD 1510146). The relaxed volume is 1.8% larger. In the measured cell, the relaxed fractional coordinates put every atom within 0.11 Å of its measured place.", "Measured: volume 14.83 Å³/atom (diffraction)."], "structure": {"cell": {"a": 7.596, "c": 7.254}, "sites": [["K", "3a", 0, 0, 0], ["Au", "3b", 0, 0, 0.5], ["F", "18h", 0.1157, 0.8843, 0.659]], "relaxed_in": "r²SCAN", "before_relaxation": {"source": "a measured one from the Crystallography Open Database", "space_group": "R-3m", "cell": {"a": 7.496, "c": 7.315}, "sites": [["K", "3a", 0, 0, 0], ["Au", "3b", 0, 0, 0.5], ["F", "18h", 0.1098, 0.8902, 0.6689]]}}, "notes_on_the_results": {"notes": ["The crystal lies 6 meV per atom above another structure of this formula, one from our own calculations in space group R-3. That structure has a formation energy of −1.697 eV per atom and 14.6 Å³ per atom, and is listed with 8 atoms in its primitive cell. On its own mesh of k-points, that structure's gap is 2.8 eV in r²SCAN.", "The relaxed crystal is itself among the listed phases, one from the Materials Project, and the Materials Project or the COD lists a sample in its space group.", "No moments survive from a start with parallel spins.", "The band gap is indirect, from the zone-boundary point k = (0.5, 0.5, 0) to the zone-boundary point k = (0, 1, 0.5). The least direct gap lies at the zone-boundary point k = (0.5, 0.5, 0). Here k is in the reciprocal axes of the conventional cell."]}, "run_times": {"relaxation_and_ground_state": ["Our DFT code, r²SCAN single point, 3 runs (8 atoms): from 6 s (54 k-points) to 8 s (320 k-points) on 4 vCPUs (AMD EPYC), summing to 22 s.", "Our DFT code, r²SCAN relaxation (8 atoms, 100 k-points, 5 steps): 9 s on 4 vCPUs (AMD EPYC).", "Our DFT code, r²SCAN single point with band energies, 4 runs (8 atoms, 100 k-points): from 6 s (bands at 6 k-points) to 10 s (bands at 66 k-points) on 4 vCPUs (AMD EPYC), summing to 30 s.", "Our DFT code, r²SCAN+SOC single point with band energies (8 atoms, 54 k-points, bands at 10 k-points): 11 s on 4 vCPUs (AMD EPYC).", "Together these used 4.8 vCPU-minutes."]}}